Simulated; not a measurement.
{"formula": "RbLi(NH2)2", "space_group": "Pnma", "property": "large polarons", "method": {"name": "r²SCAN+rVV10, by Fröhlich's model and Feynman's solution of it, from the band masses, the Born charges and the vibrations at Γ, with the response to a field in r²SCAN", "program": "dft", "known_error": "In our tests on six simple semiconductors and halides, the electrons' coupling lay within 20% of the value that follows from measurements in five (listed by Devreese, arXiv:cond-mat/0004497) and was half of it in CuCl (whose measured phonon we took from memory), and holes, edges of d or f bands and compounds of Pb, Bi or Po weren't tested."}, "notes": ["Masses are in electron masses, at the polar phonons' energy from each band edge, and α is the Fröhlich coupling. The model leaves out short-range forces, which can trap a carrier whatever its α.", "The remaining notes are on the crystal's structure and ground state.", "The gap in r²SCAN+rVV10 is typically 20 to 30% too narrow, by our tests."], "structure": {"cell": {"a": 7.62, "b": 3.788, "c": 11.358}, "sites": [["Rb", "4c", 0.1282, 0.25, 0.2412], ["Li", "4c", 0.3837, 0.25, 0.5004], ["N", "4c", 0.1158, 0.25, 0.9092], ["N", "4c", 0.1564, 0.25, 0.6087], ["H", "4c", 0.1247, 0.25, 0.8193], ["H", "4c", 0.2442, 0.25, 0.9354], ["H", "8d", 0.092, 0.0418, 0.5707]], "relaxed_in": "r²SCAN+rVV10", "starting_structure": "a calculated one from the Materials Project"}, "values": {"electron_frohlich_coupling": 3.12, "electron_polaron_binding_meV": 131, "electron_polaron_mass_m_e": 0.94, "hole_frohlich_coupling": 7.94, "hole_polaron_binding_meV": null, "hole_polaron_mass_m_e": null, "mean_longitudinal_polar_phonon_meV": 40}, "ground_state": {"method": "r²SCAN+rVV10", "program": "dft", "energy_above_hull_meV_per_atom": 0, "magnetic_order": "none"}, "notes_on_the_results": {"notes": ["ε∞ is 2.77 and ε₀ is 8.13, and 1/ε∞ − 1/ε₀, as a mean over directions, is 0.236. The longitudinal polar modes that screen most lie between 18 and 82 meV. One mean stands for them only roughly.", "Electrons, at Γ: the conductivity mass is 0.48, and α uses ⟨√m⟩² = 0.48. Summed over the polar modes, α is 3.12, and with a mean phonon of 40 meV the length √(ħ/2mω) is 14.1 Å. The polaron is bound by 131 meV, and its mass is 0.94.", "Holes, at Γ: the conductivity mass is 2.6, and α uses ⟨√m⟩² = 3.2. Summed over the polar modes, α is 7.94, and with a mean phonon of 39 meV the length √(ħ/2mω) is 5.5 Å. The polaron is bound by 377 meV, and its mass is 160. With the band's anisotropy, the coupling adds to the polaron's mass, to first order, as α = 11.82 would in a round band. By direction and band, the masses run from about 0.80 to 11 or more, so one mass stands for them only roughly. The polaron's binding and mass count as no value, since so strongly coupled a carrier may well trap itself and hop, which a large polaron's model doesn't describe.", "Each band within 0.12 eV of an edge is calculated out to 0.4 Å⁻¹ from it, and interpolated smoothly between the calculated directions. The conductivity mass is from the carriers' mean squared speed in those bands, by Boltzmann's weights. Their kT is set to two fifths of the phonons' energy, so that a parabolic band's current would be carried at that energy.", "For the coupling and the range of masses, a band is taken as a parabola in each direction, which understates α and the polaron's mass where it flattens further out. Where it doesn't reach the phonons' energy, the parabola is fitted where it comes nearest to that, and is rough. In the coupling, a split-off band counts by its Boltzmann factor at 300 K, or is left out if it's over 0.04 eV away and flat in some direction. A polaron's mass is the conductivity mass times the factor that Feynman's whole solution gives for the ellipsoid that best fits its band."]}, "run_times": {"this_property": ["r²SCAN+rVV10 finite-difference Γ-point phonons with their ground state (32 atoms, 24 k-points): 1.9 min on 16 vCPUs (AMD EPYC).", "r²SCAN DFPT permittivity and Born charges with their ground state (32 atoms, 24 k-points, further k-points of its own for the field's response): 18 s on 16 vCPUs (AMD EPYC).", "r²SCAN+rVV10 single point with band energies, 2 runs (32 atoms, 24 k-points): 8 s (bands at 56 k-points) and 8 s (bands at 18 k-points) on 16 vCPUs (AMD EPYC).", "r²SCAN+rVV10 single point with band energies (32 atoms, 24 k-points, bands at 8 k-points): 14 s on 4 vCPUs (AMD EPYC).", "Together these used 40 vCPU-minutes."]}}